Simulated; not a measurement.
{"formula": "KIn(C2O4)2·4H2O", "space_group": "I4_1/a", "property": "Bader charges", "method": {"name": "r²SCAN+rVV10, with Bader's analysis of the density", "program": "our DFT code", "known_error": "In our tests on over 100 crystals, our DFT code's and VASP's mean charges of an element differed by 0.01 e in the median, and by about 0.3 e at most, in perchlorates, where our DFT code's match a calculation with all the electrons."}, "notes": ["A Bader charge is not an oxidation state: in a salt it's usually smaller, and in an alloy it also counts how the atoms share the space.", "Our own script averages the atoms' charges, and gives any maximum of the density on a bond between two like atoms of a non-metal or metalloid to those atoms.", "The remaining notes are on the crystal's structure and ground state.", "The gap in r²SCAN+rVV10 is typically 20 to 30% too narrow, by our tests."], "values": {"mean_charges_e": {"K": 0.89, "In": 2.09, "H": 0.62, "C": 1.75, "O": -1.25}, "mean_basin_volumes_Å3": {"K": 19.0, "In": 11.1, "H": 2.0, "C": 5.3, "O": 16.6}}, "structure": {"origin_choice": 2, "cell": {"a": 11.044, "c": 8.723}, "sites": [["K", "4a", 0, 0.25, 0.125], ["In", "4b", 0, 0.25, 0.625], ["H", "16f", 0.0906, 0.011, 0.8646], ["H", "16f", 0.17, 0.5006, 0.988], ["C", "16f", 0.0028, 0.4768, 0.4174], ["O", "16f", 0.0008, 0.0554, 0.6878], ["O", "16f", 0.0095, 0.3654, 0.3997], ["O", "16f", 0.148, 0.4587, 0.0832]], "relaxed_in": "r²SCAN+rVV10", "starting_structure": "a measured one from the Crystallography Open Database"}, "ground_state": {"method": "r²SCAN+rVV10", "program": "our DFT code", "energy_above_hull_meV_per_atom": 38, "magnetic_order": "none"}, "run_times": {"this_property": ["Our DFT code, r²SCAN+rVV10 single point with Bader charges (52 atoms, 96 k-points): 37 s on 16 vCPUs (AMD EPYC)."]}}